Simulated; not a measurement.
{"formula": "Y5Si2Sb2", "space_group": "Cmce", "property": "optical response and colour of a metal", "method": {"name": "r²SCAN+rVV10", "program": "dft", "known_error": "In our tests on 21 metals, its reflectance near 633 nm missed the measured one by 4 percentage points in the median, but by 19 to 28 in copper, TiN and AuAl₂, and in an earlier test by 38 in VN."}, "notes": ["The spectrum is that of independent particles, without local fields or spin–orbit coupling. The free electrons' damping isn't calculated, but taken as 0.1 eV. The transitions between bands are smeared by 0.1 eV, and their lifetimes, which would smooth peaks and dips, are left out.", "A reflectance is a flat surface's at normal incidence, and the colour is that of its mirror reflection in daylight. They and ε are means over polarisations. The film is free-standing and has that mean ε, and the sunlight is AM1.5G. The sphere is far smaller than the wavelength, and a value for a range is a mean over photon energy.", "The lowest plasmon is taken as the first energy at which ε₁ rises through zero with an ε₂ under 2, or under 5 if that zero is sharp. The strongest peak of energy loss can lie far higher. Over 8 eV ε₁ often grazes zero, so the plasmon can be many eV wide, and another zero could have counted. Its energy hasn't been tested against measurement."], "values": {"unscreened_plasma_energy_of_free_electrons_eV": 2.0, "least_unscreened_plasma_energy_over_polarisations_eV": 1.49, "polarisation_of_plasmon_and_onset": "along b", "lowest_plasmon_eV": 14.8, "interband_onset_eV": null, "reflectance_percent": {"450 nm": 37, "550 nm": 43, "633 nm": 46, "650 nm": 46}, "permittivity_at_633_nm": {"ε1": 5.9, "ε2": 16}, "interband_ε2": {"0.5 eV": 25, "0.75 eV": 17, "1 eV": 17, "1.25 eV": 12, "1.5 eV": 14, "2 eV": 16, "3 eV": 9.9, "5 eV": 9.6}, "colour_CIELAB": {"L*": 72, "a*": 1, "b*": 7, "C*": 7}, "sunlight_absorbed_by_an_opaque_piece_percent": 56, "daylight_through_a_10_nm_film_percent": 32, "width_of_hyperbolic_range_eV": 0.0, "absorption_of_a_small_sphere_in_water_um2_per_um3": {"400 to 700 nm": 15, "700 to 1350 nm": 5.7}, "mean_interband_ε2_from_800_to_2500_nm": 16}, "structure": {"cell": {"a": 15.071, "b": 7.841, "c": 7.862}, "sites": [["Y", "4a", 0, 0, 0], ["Y", "16g", 0.1265, 0.1662, 0.3344], ["Si", "8f", 0, 0.1325, 0.6314], ["Sb", "8d", 0.2053, 0, 0]], "relaxed_in": "r²SCAN+rVV10", "starting_structure": "a calculated one from the Materials Project"}, "ground_state": {"method": "r²SCAN+rVV10", "program": "dft", "energy_above_hull_meV_per_atom": 0, "magnetic_order": "none"}, "notes_on_the_results": {"notes": ["The free electrons' plasma energy is 2.00 eV (1.5 along a, 2.3 along b and 2.1 along c). The plasmon is given for light polarised along b, where the crystal conducts best. That polarisation's ε₁ first rises through zero at 0.65 eV, but with an ε₂ of 16 that is too damped to count as a plasmon. The lowest zero that is sharp, or has little loss, is the plasmon at 14.80 eV.", "Up to 8 eV, the mean ε₂ of the transitions between bands has a local peak of 16 at 1.7 eV. For light polarised along b, the ε₂ of the transitions between bands is already over 1 at 0.3 eV, the lowest energy that is looked at, so no onset is given. A clear window, in which it stays under 1 just above the plasmon, is looked for only where the plasmon lies under 5 eV.", "The absorption of a small sphere of it in water has no strong, clear peak between 0.5 and 5 eV, but rises to 49 μm² per μm³ by 5 eV. The sphere's plasmon needs ε₁ near −3.5 and a small ε₂.", "From 4.70 eV to 5.54 eV, ε₁ is negative for one polarisation and positive for another, and that is the widest of several such stretches. But to count as hyperbolic it has to be larger in size than ε₂ in both, and no such range is 0.05 eV wide. Within that stretch it comes nearest at 4.84 eV, where ε is −1.2 + 10i along a, 0.98 + 9.8i along b and 1.2 + 10i along c."]}, "run_times": {"this_property": ["r²SCAN+rVV10 single point with independent-particle optics (18 atoms, 144 k-points, 36-point k-mesh for the optics, 274 bands, k·p interpolation between the k-points): 61 s on 16 vCPUs (AMD EPYC)."]}}